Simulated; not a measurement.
{"series": "Guests in place of Si at the Σ11 (113)[1-10] symmetric tilt boundary of NiSi2 (fluorite)", "what_changes": "the guest", "about": "These values are gathered from the members' own records, and the series may have further members that aren't given here. A pair of members is compared in the methods that have both. The methods disagree on it if two put it in opposite orders, each by more than any stated margin, and it's otherwise too close to tell if one is within that margin. Signs are counted likewise. A percentage is null where the mean size is within the margin. Agreement between methods doesn't show that they're right.", "quantities": [{"quantity": "segregation energy, in eV: the guest's lowest form at the boundary less its lowest in the bulk, so negative where it's bound", "methods_and_checks": [{"for": ["B in place of Si", "C in place of Si", "Al in place of Si", "P in place of Si", "S in place of Si", "Cl in place of Si", "Ti in place of Si", "Ni in place of Si", "Cu in place of Si", "As in place of Si", "Sb in place of Si", "Ta in place of Si", "W in place of Si"], "about": "r²SCAN relaxations, from a learned potential's search, with the other methods as single points on those structures, scaled to their own lattices. They're at 0 K, with one guest in a small periodic cell. A guest is kept to its named sort of site, in the bulk too, though it may prefer another. In our tests on 6 cases in conducting compounds, twice the area moved the lowest segregation energy by 0.03 eV on average (3% of the mean size, and at most 0.05 eV), and the change in the work of separation by 0.02 eV on average (2% of the mean size, and at most 0.03 eV). Harder searches on other potentials found a form over 0.05 eV lower, in the bulk or at the boundary, in 1 of 20 random cases, and on the faces in 1 of 20. The wider cells were of NiAl, RuAl and TiN, the searches were in those, ZrN and TaN, and neither had a silicide or an antisite. Too few measurements could be compared to pass or fail our segregation energies in conducting compounds. Against the only one, a loosely measured free energy in NiAl, r²SCAN bound the guest too strongly, by 438% of the measured size."}, {"for": ["Mn in place of Si", "Co in place of Si"], "about": "r²SCAN relaxations, from a learned potential's search, with the other methods as single points on those structures, scaled to their own lattices. They're at 0 K, with one guest in a small periodic cell. A guest is kept to its named sort of site, in the bulk too, though it may prefer another. In our tests on 6 cases in conducting compounds, twice the area moved the lowest segregation energy by 0.03 eV on average (3% of the mean size, and at most 0.05 eV), and the change in the work of separation by 0.02 eV on average (2% of the mean size, and at most 0.03 eV). Harder searches on other potentials found a form over 0.05 eV lower, in the bulk or at the boundary, in 1 of 20 random cases, and on the faces in 1 of 20. The wider cells were of NiAl, RuAl and TiN, the searches were in those, ZrN and TaN, and neither had a silicide or an antisite. Too few measurements could be compared to pass or fail our segregation energies in conducting compounds. Against the only one, a loosely measured free energy in NiAl, r²SCAN bound the guest too strongly, by 438% of the measured size."}, {"for": ["Ru in place of Si"], "about": "r²SCAN relaxations, from a learned potential's search, with the other methods as single points on those structures, scaled to their own lattices. They're at 0 K, with one guest in a small periodic cell. A guest is kept to its named sort of site, in the bulk too, though it may prefer another. In our tests on 6 cases in conducting compounds, twice the area moved the lowest segregation energy by 0.03 eV on average (3% of the mean size, and at most 0.05 eV), and the change in the work of separation by 0.02 eV on average (2% of the mean size, and at most 0.03 eV). Harder searches on other potentials found a form over 0.05 eV lower, in the bulk or at the boundary, in 1 of 20 random cases, and on the faces in 1 of 20. The wider cells were of NiAl, RuAl and TiN, the searches were in those, ZrN and TaN, and neither had a silicide or an antisite. The perfect crystal's energy, from which a segregation energy counts, is corrected to a cell of 324 sites, by r²SCAN's change there, in every method. Too few measurements could be compared to pass or fail our segregation energies in conducting compounds. Against the only one, a loosely measured free energy in NiAl, r²SCAN bound the guest too strongly, by 438% of the measured size."}], "members": [{"member": "B in place of Si", "r²SCAN": -1.05, "PBEsol": -0.9, "RPBE": -1.09}, {"member": "C in place of Si", "r²SCAN": -1.91, "PBEsol": -1.98, "RPBE": -1.82}, {"member": "Al in place of Si", "r²SCAN": 0.13, "PBEsol": 0.05, "RPBE": 0.04}, {"member": "P in place of Si", "r²SCAN": -0.69, "PBEsol": -0.56, "RPBE": -0.55}, {"member": "S in place of Si", "r²SCAN": -1.67, "PBEsol": -1.4, "RPBE": -1.37}, {"member": "Cl in place of Si", "r²SCAN": -1.93, "PBEsol": -1.69, "RPBE": -1.66}, {"member": "Ti in place of Si", "r²SCAN": -1.32, "PBEsol": -1.24, "RPBE": -1.12}, {"member": "Mn in place of Si", "r²SCAN": -0.43, "PBEsol": -0.51, "RPBE": -0.51}, {"member": "Co in place of Si", "r²SCAN": -0.36, "PBEsol": -0.16, "RPBE": -0.35}, {"member": "Ni in place of Si", "r²SCAN": 0.24, "PBEsol": 0.18, "RPBE": -0.01}, {"member": "Cu in place of Si", "r²SCAN": 0.32, "PBEsol": 0.18, "RPBE": 0.08}, {"member": "As in place of Si", "r²SCAN": -0.58, "PBEsol": -0.49, "RPBE": -0.45}, {"member": "Ru in place of Si", "r²SCAN": -0.81, "PBEsol": -0.72, "RPBE": -0.79}, {"member": "Sb in place of Si", "r²SCAN": -1.7, "PBEsol": -1.72, "RPBE": -1.55}, {"member": "Ta in place of Si", "r²SCAN": -1.58, "PBEsol": -1.53, "RPBE": -1.32}, {"member": "W in place of Si", "r²SCAN": -0.75, "PBEsol": -0.83, "RPBE": -0.69}], "agreement": {"margin": 0.05, "PBEsol against r²SCAN": {"on_each_member's_sign": {"agree": 15, "disagree": 0, "too_close_to_tell": 1}, "on_each_pair's_order": {"agree": 112, "disagree": 2, "too_close_to_tell": 6}, "mean_difference": 0.0481, "mean_absolute_difference_as_percent_of_the_mean_size": 11.8, "mean_absolute_difference_in_changes_between_members_as_percent_of_their_mean_size": 16.9}, "RPBE against r²SCAN": {"on_each_member's_sign": {"agree": 14, "disagree": 0, "too_close_to_tell": 2}, "on_each_pair's_order": {"agree": 112, "disagree": 1, "too_close_to_tell": 7}, "mean_difference": 0.0581, "mean_absolute_difference_as_percent_of_the_mean_size": 15.1, "mean_absolute_difference_in_changes_between_members_as_percent_of_their_mean_size": 22.1}}}, {"quantity": "change in the ideal work of separation, in eV for each guest, when the boundary is parted into two free faces, with the guest in its lowest form on or just under either face", "methods_and_checks": [{"for": ["B in place of Si", "C in place of Si", "Al in place of Si", "S in place of Si", "Cl in place of Si", "Ti in place of Si", "Ni in place of Si", "Cu in place of Si", "As in place of Si", "Ru in place of Si", "Sb in place of Si", "Ta in place of Si", "W in place of Si"], "about": "r²SCAN relaxations, from a learned potential's search, with the other methods as single points on those structures, scaled to their own lattices. They're at 0 K, with one guest in a small periodic cell. A guest is kept to its named sort of site, in the bulk too, though it may prefer another. In our tests on 6 cases in conducting compounds, twice the area moved the lowest segregation energy by 0.03 eV on average (3% of the mean size, and at most 0.05 eV), and the change in the work of separation by 0.02 eV on average (2% of the mean size, and at most 0.03 eV). Harder searches on other potentials found a form over 0.05 eV lower, in the bulk or at the boundary, in 1 of 20 random cases, and on the faces in 1 of 20. The wider cells were of NiAl, RuAl and TiN, the searches were in those, ZrN and TaN, and neither had a silicide or an antisite. Too few measurements could be compared to pass or fail our changes to cohesion in conducting compounds. r²SCAN had the right sign for 0 of 2 guests that mechanical tests find to strengthen NiAl's boundaries, or for 2 of 2 with the guest left where the cut finds it. No other compound was checked."}, {"for": ["Mn in place of Si", "Co in place of Si"], "about": "r²SCAN relaxations, from a learned potential's search, with the other methods as single points on those structures, scaled to their own lattices. They're at 0 K, with one guest in a small periodic cell. A guest is kept to its named sort of site, in the bulk too, though it may prefer another. In our tests on 6 cases in conducting compounds, twice the area moved the lowest segregation energy by 0.03 eV on average (3% of the mean size, and at most 0.05 eV), and the change in the work of separation by 0.02 eV on average (2% of the mean size, and at most 0.03 eV). Harder searches on other potentials found a form over 0.05 eV lower, in the bulk or at the boundary, in 1 of 20 random cases, and on the faces in 1 of 20. The wider cells were of NiAl, RuAl and TiN, the searches were in those, ZrN and TaN, and neither had a silicide or an antisite. Too few measurements could be compared to pass or fail our changes to cohesion in conducting compounds. r²SCAN had the right sign for 0 of 2 guests that mechanical tests find to strengthen NiAl's boundaries, or for 2 of 2 with the guest left where the cut finds it. No other compound was checked."}], "members": [{"member": "B in place of Si", "r²SCAN": 0.78, "PBEsol": 0.59, "RPBE": 0.58}, {"member": "C in place of Si", "r²SCAN": 0.77, "PBEsol": 0.68, "RPBE": 0.61}, {"member": "Al in place of Si", "r²SCAN": 0.42, "PBEsol": 0.41, "RPBE": 0.35}, {"member": "S in place of Si", "r²SCAN": -0.88, "PBEsol": -0.63, "RPBE": -0.99}, {"member": "Cl in place of Si", "r²SCAN": -2.02, "PBEsol": -1.81, "RPBE": -2.04}, {"member": "Ti in place of Si", "r²SCAN": 1.26, "PBEsol": 1.02, "RPBE": 0.89}, {"member": "Mn in place of Si", "r²SCAN": 1.11, "PBEsol": 0.91, "RPBE": 0.83}, {"member": "Co in place of Si", "r²SCAN": 0.71, "PBEsol": 0.38, "RPBE": 0.4}, {"member": "Ni in place of Si", "r²SCAN": 0.67, "PBEsol": 0.49, "RPBE": 0.5}, {"member": "Cu in place of Si", "r²SCAN": 0.69, "PBEsol": 0.59, "RPBE": 0.46}, {"member": "As in place of Si", "r²SCAN": -0.99, "PBEsol": -0.88, "RPBE": -0.86}, {"member": "Ru in place of Si", "r²SCAN": 1.02, "PBEsol": 0.79, "RPBE": 0.68}, {"member": "Sb in place of Si", "r²SCAN": -1.18, "PBEsol": -0.88, "RPBE": -0.87}, {"member": "Ta in place of Si", "r²SCAN": 1.6, "PBEsol": 1.4, "RPBE": 1.22}, {"member": "W in place of Si", "r²SCAN": 1.35, "PBEsol": 1.18, "RPBE": 0.98}], "agreement": {"margin": 0.05, "PBEsol against r²SCAN": {"on_each_member's_sign": {"agree": 15, "disagree": 0}, "on_each_pair's_order": {"agree": 98, "disagree": 0, "too_close_to_tell": 7}, "mean_difference": -0.0713, "mean_absolute_difference_as_percent_of_the_mean_size": 18.2, "mean_absolute_difference_in_changes_between_members_as_percent_of_their_mean_size": 18.8}, "RPBE against r²SCAN": {"on_each_member's_sign": {"agree": 15, "disagree": 0}, "on_each_pair's_order": {"agree": 97, "disagree": 2, "too_close_to_tell": 6}, "mean_difference": -0.171, "mean_absolute_difference_as_percent_of_the_mean_size": 22.3, "mean_absolute_difference_in_changes_between_members_as_percent_of_their_mean_size": 18.7}}}]}